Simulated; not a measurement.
{"material": "amorphous Zn₀.₉Ge₀.₁O₁.₁ on GaN", "family": "amorphous insulators on GaN and silicon carbide", "design": {"channel": "GaN", "host": "Zn", "guest": "Ge", "share": 0.1, "nitrogen": 0}, "what": "one periodic stack of amorphous Zn₀.₉Ge₀.₁O₁.₁ and GaN(0001), with two interfaces", "formula": "Ga120Zn62Ge7H18N120O85", "method": "Quenched from the melt with the learned potential PET-MAD, and partly relaxed in r²SCAN with the channel's inner planes held. The barriers use this stack's line-up, HSE06 edges for the channel, and dielectric-dependent PBE0 edges for the vibrating glass. The channel is two mirrored halves, whose backs are capped with hydrogen and face each other across a gap.", "check_against_measurements": {"summary": "Barriers for holes were compared with 18 photoemission values from three groups, mostly of simple oxides on GaN. A change of insulator within one group's values was 0.63 eV off, against 1.03 eV for predicting no change, but among the metal oxides alone it was hardly better than predicting no change. Barriers for electrons failed the same check (1.6 eV off, no better than no change), and oxynitrides, the interface's own dipole and the other properties are unchecked.", "properties": {"barrier for holes": {"bar": "missed, with an error in a change of 0.63 eV, where 0.5 was allowed and predicting no change gives 1.03", "least_change_taken_as_resolved": "0.65 eV"}}, "failed": {"barrier for electrons": "an error in a change of 1.63 eV, against a bar of 0.50 and 1.60 for predicting no change"}}, "known_limit": "Against 12 measured cases on GaN and SiC, ten of this method's conduction edges were within about 0.8 eV, as often high as low. MgO's was about 3 eV too low, and that of an oxide of Al and Ti 1.5 eV too high. So a change in the barrier for electrons between insulators was no better than predicting none.", "caveats": ["By our own rule, a cell is partly crystallised if its cations' strongest Bragg peak is over half a perfect crystal's. Glassy ones have 0.15 to 0.4 of it, and some lie between.", "The hybrid's gaps of these glasses can miss those of real films by about 2 eV either way. Silica's is 9.9 eV against a measured 8.9 (Afanas'ev and Stesmans, 2000), and MgO's barriers on GaN are 2.3 eV for holes and 0.1 for electrons, against a measured 1.2 and 2.8 (Supardan and colleagues, 2019)."], "against_photoemission": "This very pair wasn't compared. In the check's ZnO on GaN, the barrier for holes is 0.71 eV below one group's measured value. This design may miss by another amount.", "quench_ps": 14.1, "partly_crystallised": false, "strongest_bragg_peak_of_the_cations": 0.267, "barriers_ev": {"electrons": -0.32, "holes": 0.568}, "r2scan_gap_at_one_k_point_ev": 1.925, "largest_force_left_ev_angstrom": 0.078, "structure_from_learned_potential": {"lattice_angstrom": [[9.567, 5.524, 0.0], [-9.567, 5.524, 0.0], [0.0, 0.0, 50.029]], "sites_fractional": [["Ga", 0.9998, 0.503, 0.5613], ["Ga", 0.1687, 0.8366, 0.5596], ["Ga", 0.0026, 0.0006, 0.5584], ["Ga", 0.1658, 0.3381, 0.5634], ["Ga", 0.3334, 0.6659, 0.5599], ["Ga", 0.3335, 0.1707, 0.5605], ["Ga", 0.4993, 0.5006, 0.5586], ["Ga", 0.6638, 0.8301, 0.5573], ["Ga", 0.4999, 0.9989, 0.5616], ["Ga", 0.6646, 0.3304, 0.5608], ["Ga", 0.8334, 0.6666, 0.559], ["Ga", 0.832, 0.1627, 0.5611], ["N", 0.1662, 0.6677, 0.5477], ["N", 0.3362, 0.0042, 0.5481], ["N", 0.1666, 0.1722, 0.5486], ["N", 0.3296, 0.4975, 0.5476], ["N", 0.4983, 0.8338, 0.5473], ["N", 0.5005, 0.3334, 0.5473], ["N", 0.6666, 0.6656, 0.5463], ["N", 0.8341, 0.9998, 0.5472], ["N", 0.6674, 0.164, 0.5485], ["N", 0.832, 0.4975, 0.5479], ["N", 0.0016, 0.8343, 0.5469], ["N", 0.9977, 0.3327, 0.5497], ["Ga", 0.1664, 0.6666, 0.5089], ["Ga", 0.3341, 0.0008, 0.509], ["Ga", 0.1674, 0.1686, 0.5091], ["Ga", 0.3322, 0.4992, 0.5088], ["Ga", 0.4991, 0.8336, 0.5085], ["Ga", 0.5003, 0.3331, 0.5087], ["Ga", 0.6667, 0.6661, 0.5079], ["Ga", 0.8337, 0.0006, 0.5083], ["Ga", 0.6667, 0.1661, 0.5092], ["Ga", 0.8332, 0.4992, 0.5089], ["Ga", 0.0004, 0.8333, 0.5082], ["Ga", 0.0002, 0.3333, 0.5097], ["N", 0.0, 0.5, 0.4961], ["N", 0.1667, 0.8333, 0.4961], ["N", 0.0, 0.0, 0.4961], ["N", 0.1667, 0.3333, 0.4961], ["N", 0.3333, 0.6667, 0.4961], ["N", 0.3333, 0.1667, 0.4961], ["N", 0.5, 0.5, 0.4961], ["N", 0.6667, 0.8333, 0.4961], ["N", 0.5, 0.0, 0.4961], ["N", 0.6667, 0.3333, 0.4961], ["N", 0.8333, 0.6667, 0.4961], ["N", 0.8333, 0.1667, 0.4961], ["Ga", 0.0, 0.5, 0.457], ["Ga", 0.1667, 0.8333, 0.457], ["Ga", 0.0, 0.0, 0.457], ["Ga", 0.1667, 0.3333, 0.457], ["Ga", 0.3333, 0.6667, 0.457], ["Ga", 0.3333, 0.1667, 0.457], ["Ga", 0.5, 0.5, 0.457], ["Ga", 0.6667, 0.8333, 0.457], ["Ga", 0.5, 0.0, 0.457], ["Ga", 0.6667, 0.3333, 0.457], ["Ga", 0.8333, 0.6667, 0.457], ["Ga", 0.8333, 0.1667, 0.457], ["N", 0.1667, 0.6667, 0.4442], ["N", 0.3333, 1.0, 0.4442], ["N", 0.1667, 0.1667, 0.4442], ["N", 0.3333, 0.5, 0.4442], ["N", 0.5, 0.8333, 0.4442], ["N", 0.5, 0.3333, 0.4442], ["N", 0.6667, 0.6667, 0.4442], ["N", 0.8333, 1.0, 0.4442], ["N", 0.6667, 0.1667, 0.4442], ["N", 0.8333, 0.5, 0.4442], ["N", 0.0, 0.8333, 0.4442], ["N", 1.0, 0.3333, 0.4442], ["Ga", 0.1667, 0.6667, 0.4051], ["Ga", 0.3333, 1.0, 0.4051], ["Ga", 0.1667, 0.1667, 0.4051], ["Ga", 0.3333, 0.5, 0.4051], ["Ga", 0.5, 0.8333, 0.4051], ["Ga", 0.5, 0.3333, 0.4051], ["Ga", 0.6667, 0.6667, 0.4051], ["Ga", 0.8333, 1.0, 0.4051], ["Ga", 0.6667, 0.1667, 0.4051], ["Ga", 0.8333, 0.5, 0.4051], ["Ga", 0.0, 0.8333, 0.4051], ["Ga", 1.0, 0.3333, 0.4051], ["N", 0.0, 0.5, 0.3923], ["N", 0.1667, 0.8333, 0.3923], ["N", 0.0, 0.0, 0.3923], ["N", 0.1667, 0.3333, 0.3923], ["N", 0.3333, 0.6667, 0.3923], ["N", 0.3333, 0.1667, 0.3923], ["N", 0.5, 0.5, 0.3923], ["N", 0.6667, 0.8333, 0.3923], ["N", 0.5, 0.0, 0.3923], ["N", 0.6667, 0.3333, 0.3923], ["N", 0.8333, 0.6667, 0.3923], ["N", 0.8333, 0.1667, 0.3923], ["Ga", 0.0, 0.5, 0.3532], ["Ga", 0.1667, 0.8333, 0.3532], ["Ga", 0.0, 0.0, 0.3532], ["Ga", 0.1667, 0.3333, 0.3532], ["Ga", 0.3333, 0.6667, 0.3532], ["Ga", 0.3333, 0.1667, 0.3532], ["Ga", 0.5, 0.5, 0.3532], ["Ga", 0.6667, 0.8333, 0.3532], ["Ga", 0.5, 0.0, 0.3532], ["Ga", 0.6667, 0.3333, 0.3532], ["Ga", 0.8333, 0.6667, 0.3532], ["Ga", 0.8333, 0.1667, 0.3532], ["N", 0.1667, 0.6667, 0.3404], ["N", 0.3333, 1.0, 0.3404], ["N", 0.1667, 0.1667, 0.3404], ["N", 0.3333, 0.5, 0.3404], ["N", 0.5, 0.8333, 0.3404], ["N", 0.5, 0.3333, 0.3404], ["N", 0.6667, 0.6667, 0.3404], ["N", 0.8333, 1.0, 0.3404], ["N", 0.6667, 0.1667, 0.3404], ["N", 0.8333, 0.5, 0.3404], ["N", 0.0, 0.8333, 0.3404], ["N", 1.0, 0.3333, 0.3404], ["H", 0.3333, 1.0, 0.32], ["H", 0.1667, 0.1667, 0.32], ["H", 0.3333, 0.5, 0.32], ["H", 0.5, 0.8333, 0.32], ["H", 0.6667, 0.6667, 0.32], ["H", 0.6667, 0.1667, 0.32], ["H", 0.8333, 0.5, 0.32], ["H", 0.0, 0.8333, 0.32], ["H", 1.0, 0.3333, 0.32], ["Ga", 0.0034, 0.5028, 0.9999], ["Ga", 0.1651, 0.8309, 0.0006], ["Ga", 0.0001, 0.0007, 0.9992], ["Ga", 0.167, 0.3331, 0.9992], ["Ga", 0.335, 0.6649, 0.003], ["Ga", 0.3322, 0.1688, 0.9983], ["Ga", 0.5029, 0.4983, 0.0013], ["Ga", 0.6611, 0.83, 0.0001], ["Ga", 0.4935, 0.9997, 0.9985], ["Ga", 0.6699, 0.3326, 0.9998], ["Ga", 0.8358, 0.669, 0.9989], ["Ga", 0.8303, 0.1636, 0.9998], ["N", 0.1675, 0.6666, 0.0136], ["N", 0.3293, 0.0004, 0.0121], ["N", 0.1659, 0.1665, 0.0127], ["N", 0.3343, 0.497, 0.0134], ["N", 0.499, 0.836, 0.0131], ["N", 0.5015, 0.3305, 0.0127], ["N", 0.6685, 0.6678, 0.0128], ["N", 0.8299, 0.9971, 0.0124], ["N", 0.6638, 0.1628, 0.0124], ["N", 0.8373, 0.5036, 0.0126], ["N", 0.0007, 0.8342, 0.0124], ["N", 0.9982, 0.3326, 0.0119], ["Ga", 0.1662, 0.6666, 0.0524], ["Ga", 0.3332, 0.0006, 0.0514], ["Ga", 0.1669, 0.1665, 0.0514], ["Ga", 0.3332, 0.4987, 0.0522], ["Ga", 0.5008, 0.8348, 0.052], ["Ga", 0.5, 0.3322, 0.0516], ["Ga", 0.6674, 0.6671, 0.0518], ["Ga", 0.8331, 0.9997, 0.0515], ["Ga", 0.6662, 0.166, 0.0515], ["Ga", 0.834, 0.5008, 0.0515], ["Ga", 0.9999, 0.8335, 0.0515], ["Ga", 0.9999, 0.3332, 0.0514], ["N", 0.0, 0.5, 0.0647], ["N", 0.1667, 0.8333, 0.0647], ["N", 0.0, 0.0, 0.0647], ["N", 0.1667, 0.3333, 0.0647], ["N", 0.3333, 0.6667, 0.0647], ["N", 0.3333, 0.1667, 0.0647], ["N", 0.5, 0.5, 0.0647], ["N", 0.6667, 0.8333, 0.0647], ["N", 0.5, 0.0, 0.0647], ["N", 0.6667, 0.3333, 0.0647], ["N", 0.8333, 0.6667, 0.0647], ["N", 0.8333, 0.1667, 0.0647], ["Ga", 0.0, 0.5, 0.1038], ["Ga", 0.1667, 0.8333, 0.1038], ["Ga", 0.0, 0.0, 0.1038], ["Ga", 0.1667, 0.3333, 0.1038], ["Ga", 0.3333, 0.6667, 0.1038], ["Ga", 0.3333, 0.1667, 0.1038], ["Ga", 0.5, 0.5, 0.1038], ["Ga", 0.6667, 0.8333, 0.1038], ["Ga", 0.5, 0.0, 0.1038], ["Ga", 0.6667, 0.3333, 0.1038], ["Ga", 0.8333, 0.6667, 0.1038], ["Ga", 0.8333, 0.1667, 0.1038], ["N", 0.1667, 0.6667, 0.1166], ["N", 0.3333, 1.0, 0.1166], ["N", 0.1667, 0.1667, 0.1166], ["N", 0.3333, 0.5, 0.1166], ["N", 0.5, 0.8333, 0.1166], ["N", 0.5, 0.3333, 0.1166], ["N", 0.6667, 0.6667, 0.1166], ["N", 0.8333, 1.0, 0.1166], ["N", 0.6667, 0.1667, 0.1166], ["N", 0.8333, 0.5, 0.1166], ["N", 0.0, 0.8333, 0.1166], ["N", 1.0, 0.3333, 0.1166], ["Ga", 0.1667, 0.6667, 0.1557], ["Ga", 0.3333, 1.0, 0.1557], ["Ga", 0.1667, 0.1667, 0.1557], ["Ga", 0.3333, 0.5, 0.1557], ["Ga", 0.5, 0.8333, 0.1557], ["Ga", 0.5, 0.3333, 0.1557], ["Ga", 0.6667, 0.6667, 0.1557], ["Ga", 0.8333, 1.0, 0.1557], ["Ga", 0.6667, 0.1667, 0.1557], ["Ga", 0.8333, 0.5, 0.1557], ["Ga", 0.0, 0.8333, 0.1557], ["Ga", 1.0, 0.3333, 0.1557], ["N", 0.0, 0.5, 0.1685], ["N", 0.1667, 0.8333, 0.1685], ["N", 0.0, 0.0, 0.1685], ["N", 0.1667, 0.3333, 0.1685], ["N", 0.3333, 0.6667, 0.1685], ["N", 0.3333, 0.1667, 0.1685], ["N", 0.5, 0.5, 0.1685], ["N", 0.6667, 0.8333, 0.1685], ["N", 0.5, 0.0, 0.1685], ["N", 0.6667, 0.3333, 0.1685], ["N", 0.8333, 0.6667, 0.1685], ["N", 0.8333, 0.1667, 0.1685], ["Ga", 0.0, 0.5, 0.2077], ["Ga", 0.1667, 0.8333, 0.2077], ["Ga", 0.0, 0.0, 0.2077], ["Ga", 0.1667, 0.3333, 0.2077], ["Ga", 0.3333, 0.6667, 0.2077], ["Ga", 0.3333, 0.1667, 0.2077], ["Ga", 0.5, 0.5, 0.2077], ["Ga", 0.6667, 0.8333, 0.2077], ["Ga", 0.5, 0.0, 0.2077], ["Ga", 0.6667, 0.3333, 0.2077], ["Ga", 0.8333, 0.6667, 0.2077], ["Ga", 0.8333, 0.1667, 0.2077], ["N", 0.1667, 0.6667, 0.2204], ["N", 0.3333, 1.0, 0.2204], ["N", 0.1667, 0.1667, 0.2204], ["N", 0.3333, 0.5, 0.2204], ["N", 0.5, 0.8333, 0.2204], ["N", 0.5, 0.3333, 0.2204], ["N", 0.6667, 0.6667, 0.2204], ["N", 0.8333, 1.0, 0.2204], ["N", 0.6667, 0.1667, 0.2204], ["N", 0.8333, 0.5, 0.2204], ["N", 0.0, 0.8333, 0.2204], ["N", 1.0, 0.3333, 0.2204], ["H", 0.3333, 1.0, 0.2408], ["H", 0.1667, 0.1667, 0.2408], ["H", 0.3333, 0.5, 0.2408], ["H", 0.5, 0.8333, 0.2408], ["H", 0.6667, 0.6667, 0.2408], ["H", 0.6667, 0.1667, 0.2408], ["H", 0.8333, 0.5, 0.2408], ["H", 0.0, 0.8333, 0.2408], ["H", 1.0, 0.3333, 0.2408], ["O", 0.1215, 0.4698, 0.6613], ["Zn", 0.6879, 0.4347, 0.7164], ["Zn", 0.0461, 0.5543, 0.6888], ["Zn", 0.6738, 0.4955, 0.9483], ["O", 0.881, 0.8532, 0.913], ["O", 0.0726, 0.1581, 0.6511], ["Zn", 0.7669, 0.3433, 0.6715], ["O", 0.8583, 0.5237, 0.692], ["Zn", 0.2579, 0.1919, 0.6708], ["Zn", 0.681, 0.063, 0.6852], ["O", 0.861, 0.7872, 0.7768], ["O", 0.1908, 0.4427, 0.8677], ["O", 0.9971, 0.652, 0.9055], ["Zn", 0.4506, 0.0964, 0.6776], ["Zn", 0.8548, 0.343, 0.948], ["O", 0.8241, 0.4538, 0.8651], ["O", 0.3486, 0.8664, 0.872], ["O", 0.558, 0.0208, 0.7662], ["O", 0.0057, 0.5188, 0.5985], ["O", 0.1838, 0.9469, 0.9145], ["Zn", 0.9009, 0.5903, 0.8381], ["O", 0.9771, 0.7807, 0.8318], ["Zn", 0.3942, 0.8665, 0.7786], ["O", 0.8262, 0.1601, 0.9617], ["O", 0.0339, 0.5217, 0.9617], ["O", 0.5574, 0.1738, 0.8464], ["O", 0.0431, 0.03, 0.7436], ["O", 0.4921, 0.6868, 0.6412], ["O", 0.7237, 0.2979, 0.735], ["Zn", 0.342, 0.0179, 0.6136], ["Zn", 0.5082, 0.3501, 0.6145], ["Ge", 0.1937, 0.6692, 0.9498], ["Zn", 0.6488, 0.7844, 0.6648], ["O", 0.0027, 0.1586, 0.9079], ["Zn", 0.6728, 0.1704, 0.6207], ["O", 0.6728, 0.8308, 0.5945], ["Zn", 0.3275, 0.101, 0.7899], ["Zn", 0.9824, 0.7697, 0.9327], ["Zn", 0.4341, 0.4846, 0.8178], ["O", 0.3141, 0.7116, 0.7544], ["Zn", 0.0265, 0.1888, 0.7675], ["Ge", 0.0235, 0.8803, 0.761], ["O", 0.3886, 0.1825, 0.7525], ["O", 0.2323, 0.3655, 0.7581], ["Zn", 0.8545, 0.6792, 0.6747], ["O", 0.5016, 0.507, 0.5951], ["O", 0.165, 0.3525, 0.6016], ["O", 0.9914, 0.995, 0.5963], ["O", 0.5116, 0.4986, 0.9644], ["O", 0.0715, 0.7854, 0.7401], ["O", 0.4765, 0.9977, 0.9615], ["O", 0.5025, 0.5672, 0.783], ["Zn", 0.3135, 0.0066, 0.9451], ["Zn", 0.5272, 0.1321, 0.7392], ["O", 0.6775, 0.511, 0.6359], ["O", 0.6541, 0.6299, 0.6828], ["Zn", 0.1077, 0.6328, 0.748], ["O", 0.8969, 0.3628, 0.9103], ["Zn", 0.7545, 0.2759, 0.8472], ["O", 0.9326, 0.3159, 0.7691], ["Zn", 0.9428, 0.1725, 0.8298], ["Zn", 0.809, 0.0574, 0.8936], ["O", 0.1942, 0.2807, 0.7013], ["Zn", 0.6688, 0.9685, 0.7484], ["O", 0.4071, 0.2884, 0.8041], ["O", 0.6981, 0.4715, 0.9121], ["O", 0.3293, 0.1732, 0.9613], ["Zn", 0.3849, 0.4624, 0.8827], ["Ge", 0.1746, 0.5212, 0.8381], ["O", 0.3154, 0.5743, 0.8162], ["Zn", 0.1373, 0.7824, 0.8132], ["O", 0.8225, 0.1249, 0.5996], ["O", 0.3833, 0.4853, 0.9187], ["Zn", 0.336, 0.3404, 0.9464], ["O", 0.982, 0.9967, 0.9628], ["O", 0.8397, 0.3396, 0.6369], ["O", 0.3373, 0.9298, 0.8088], ["O", 0.329, 0.6567, 0.9659], ["O", 0.8158, 0.8764, 0.6369], ["Zn", 0.8233, 0.492, 0.617], ["O", 0.7036, 0.3514, 0.9641], ["Zn", 0.6408, 0.0002, 0.9484], ["Zn", 0.9465, 0.9833, 0.6667], ["Ge", 0.9492, 0.4293, 0.7949], ["O", 0.58, 0.3054, 0.6843], ["Zn", 0.4232, 0.9852, 0.8431], ["Ge", 0.8281, 0.972, 0.6082], ["O", 0.3718, 0.3514, 0.6436], ["O", 0.6787, 0.8098, 0.7368], ["O", 0.7658, 0.9505, 0.6849], ["Zn", 0.4942, 0.2959, 0.8385], ["Zn", 0.2388, 0.171, 0.7283], ["O", 0.1676, 0.3283, 0.9626], ["O", 0.4663, 0.4403, 0.8525], ["Zn", 0.997, 0.8219, 0.6141], ["O", 0.0567, 0.6048, 0.7858], ["Zn", 0.4676, 0.8308, 0.6207], ["O", 0.8607, 0.1826, 0.8617], ["O", 0.5908, 0.5064, 0.7372], ["O", 0.9644, 0.0794, 0.802], ["O", 0.0384, 0.376, 0.819], ["Zn", 0.1726, 0.68, 0.6122], ["O", 0.2935, 0.0388, 0.6489], ["O", 0.4964, 0.9952, 0.599], ["O", 0.5091, 0.9976, 0.709], ["O", 0.278, 0.0762, 0.6993], ["O", 0.2936, 0.7616, 0.6425], ["Zn", 0.4522, 0.8646, 0.9009], ["Zn", 0.8611, 0.94, 0.7186], ["Zn", 0.195, 0.2074, 0.6196], ["O", 0.1968, 0.751, 0.6953], ["O", 0.8641, 0.2532, 0.6934], ["Zn", 0.9518, 0.9066, 0.8114], ["Ge", 0.8476, 0.4878, 0.8991], ["Zn", 0.676, 0.6705, 0.7638], ["Zn", 0.0254, 0.3293, 0.8888], ["O", 0.6341, 0.819, 0.9621], ["Zn", 0.1747, 0.7878, 0.8905], ["O", 0.3321, 0.6616, 0.5964], ["Zn", 0.8048, 0.8432, 0.9471], ["Zn", 0.0055, 0.171, 0.9483], ["Zn", 0.0483, 0.2824, 0.6783], ["O", 0.8628, 0.121, 0.7377], ["O", 0.3297, 0.1792, 0.5976], ["O", 0.5855, 0.0687, 0.6532], ["O", 0.167, 0.8082, 0.9625], ["O", 0.8332, 0.6809, 0.9618], ["Zn", 0.0608, 0.0179, 0.9099], ["Zn", 0.318, 0.6287, 0.6657], ["O", 0.8373, 0.67, 0.5954], ["O", 0.81, 0.4101, 0.814], ["Zn", 0.1324, 0.8855, 0.7061], ["O", 0.6523, 0.3137, 0.5975], ["O", 0.1727, 0.849, 0.5966], ["O", 0.2707, 0.7231, 0.9185], ["Zn", 0.4714, 0.634, 0.9455], ["O", 0.6374, 0.959, 0.9108], ["Zn", 0.0258, 0.386, 0.6251], ["Zn", 0.6697, 0.6568, 0.6146], ["Zn", 0.5471, 0.4446, 0.6661], ["Zn", 0.2314, 0.4446, 0.7224], ["Zn", 0.3586, 0.516, 0.6168], ["Zn", 0.4413, 0.3763, 0.7652], ["Zn", 0.3742, 0.798, 0.7153], ["Ge", 0.8785, 0.2906, 0.7309], ["O", 0.0471, 0.46, 0.7249], ["Zn", 0.5567, 0.6368, 0.7148], ["O", 0.376, 0.6222, 0.7037], ["O", 0.1338, 0.9461, 0.7888], ["O", 0.9556, 0.8661, 0.6939], ["O", 0.1156, 0.639, 0.8421], ["Zn", 0.321, 0.5589, 0.7754], ["O", 1.0, 0.7367, 0.6468], ["Zn", 0.193, 0.8413, 0.6595]]}, "structure_after_r2scan": {"lattice_angstrom": [[9.567, 5.524, 0.0], [-9.567, 5.524, 0.0], [0.0, 0.0, 50.029]], "sites_fractional": [["Ga", 0.9992, 0.5011, 0.5621], ["Ga", 0.1678, 0.8353, 0.5604], ["Ga", 0.0011, 0.9984, 0.5593], ["Ga", 0.1659, 0.3369, 0.564], ["Ga", 0.3341, 0.6672, 0.56], ["Ga", 0.332, 0.1681, 0.5614], ["Ga", 0.4991, 0.4985, 0.5593], ["Ga", 0.663, 0.8286, 0.558], ["Ga", 0.4987, 0.9974, 0.5622], ["Ga", 0.6637, 0.3278, 0.5613], ["Ga", 0.8326, 0.6645, 0.5598], ["Ga", 0.8319, 0.1603, 0.5613], ["N", 0.1651, 0.6664, 0.5481], ["N", 0.3346, 0.0025, 0.5483], ["N", 0.1656, 0.1704, 0.5491], ["N", 0.33, 0.4972, 0.5481], ["N", 0.4992, 0.834, 0.5473], ["N", 0.4993, 0.3311, 0.5478], ["N", 0.666, 0.6638, 0.5467], ["N", 0.8335, 0.9975, 0.5473], ["N", 0.6673, 0.1625, 0.5487], ["N", 0.8315, 0.4957, 0.5483], ["N", 0.0006, 0.8327, 0.5474], ["N", 0.9981, 0.3316, 0.55], ["Ga", 0.1661, 0.6665, 0.5091], ["Ga", 0.334, 0.0007, 0.5093], ["Ga", 0.1673, 0.1684, 0.5095], ["Ga", 0.3322, 0.4991, 0.5091], ["Ga", 0.4994, 0.8339, 0.5086], ["Ga", 0.5001, 0.3328, 0.509], ["Ga", 0.6667, 0.666, 0.5083], ["Ga", 0.8336, 0.0003, 0.5085], ["Ga", 0.6666, 0.1659, 0.5094], ["Ga", 0.8332, 0.499, 0.5093], ["Ga", 0.0003, 0.8331, 0.5086], ["Ga", 0.0003, 0.3333, 0.5099], ["N", 0.0, 0.5, 0.4961], ["N", 0.1667, 0.8333, 0.4961], ["N", 0.0, 0.0, 0.4961], ["N", 0.1667, 0.3333, 0.4961], ["N", 0.3333, 0.6667, 0.4961], ["N", 0.3333, 0.1667, 0.4961], ["N", 0.5, 0.5, 0.4961], ["N", 0.6667, 0.8333, 0.4961], ["N", 0.5, 0.0, 0.4961], ["N", 0.6667, 0.3333, 0.4961], ["N", 0.8333, 0.6667, 0.4961], ["N", 0.8333, 0.1667, 0.4961], ["Ga", 0.0, 0.5, 0.457], ["Ga", 0.1667, 0.8333, 0.457], ["Ga", 0.0, 0.0, 0.457], ["Ga", 0.1667, 0.3333, 0.457], ["Ga", 0.3333, 0.6667, 0.457], ["Ga", 0.3333, 0.1667, 0.457], ["Ga", 0.5, 0.5, 0.457], ["Ga", 0.6667, 0.8333, 0.457], ["Ga", 0.5, 0.0, 0.457], ["Ga", 0.6667, 0.3333, 0.457], ["Ga", 0.8333, 0.6667, 0.457], ["Ga", 0.8333, 0.1667, 0.457], ["N", 0.1667, 0.6667, 0.4442], ["N", 0.3333, 1.0, 0.4442], ["N", 0.1667, 0.1667, 0.4442], ["N", 0.3333, 0.5, 0.4442], ["N", 0.5, 0.8333, 0.4442], ["N", 0.5, 0.3333, 0.4442], ["N", 0.6667, 0.6667, 0.4442], ["N", 0.8333, 1.0, 0.4442], ["N", 0.6667, 0.1667, 0.4442], ["N", 0.8333, 0.5, 0.4442], ["N", 0.0, 0.8333, 0.4442], ["N", 1.0, 0.3333, 0.4442], ["Ga", 0.1667, 0.6667, 0.4051], ["Ga", 0.3333, 1.0, 0.4051], ["Ga", 0.1667, 0.1667, 0.4051], ["Ga", 0.3333, 0.5, 0.4051], ["Ga", 0.5, 0.8333, 0.4051], ["Ga", 0.5, 0.3333, 0.4051], ["Ga", 0.6667, 0.6667, 0.4051], ["Ga", 0.8333, 1.0, 0.4051], ["Ga", 0.6667, 0.1667, 0.4051], ["Ga", 0.8333, 0.5, 0.4051], ["Ga", 0.0, 0.8333, 0.4051], ["Ga", 1.0, 0.3333, 0.4051], ["N", 0.0, 0.5, 0.3923], ["N", 0.1667, 0.8333, 0.3923], ["N", 0.0, 0.0, 0.3923], ["N", 0.1667, 0.3333, 0.3923], ["N", 0.3333, 0.6667, 0.3923], ["N", 0.3333, 0.1667, 0.3923], ["N", 0.5, 0.5, 0.3923], ["N", 0.6667, 0.8333, 0.3923], ["N", 0.5, 0.0, 0.3923], ["N", 0.6667, 0.3333, 0.3923], ["N", 0.8333, 0.6667, 0.3923], ["N", 0.8333, 0.1667, 0.3923], ["Ga", 0.0, 0.5, 0.3532], ["Ga", 0.1667, 0.8333, 0.3532], ["Ga", 0.0, 0.0, 0.3532], ["Ga", 0.1667, 0.3333, 0.3532], ["Ga", 0.3333, 0.6667, 0.3532], ["Ga", 0.3333, 0.1667, 0.3532], ["Ga", 0.5, 0.5, 0.3532], ["Ga", 0.6667, 0.8333, 0.3532], ["Ga", 0.5, 0.0, 0.3532], ["Ga", 0.6667, 0.3333, 0.3532], ["Ga", 0.8333, 0.6667, 0.3532], ["Ga", 0.8333, 0.1667, 0.3532], ["N", 0.1667, 0.6667, 0.3404], ["N", 0.3333, 1.0, 0.3404], ["N", 0.1667, 0.1667, 0.3404], ["N", 0.3333, 0.5, 0.3404], ["N", 0.5, 0.8333, 0.3404], ["N", 0.5, 0.3333, 0.3404], ["N", 0.6667, 0.6667, 0.3404], ["N", 0.8333, 1.0, 0.3404], ["N", 0.6667, 0.1667, 0.3404], ["N", 0.8333, 0.5, 0.3404], ["N", 0.0, 0.8333, 0.3404], ["N", 1.0, 0.3333, 0.3404], ["H", 0.3333, 1.0, 0.32], ["H", 0.1667, 0.1667, 0.32], ["H", 0.3333, 0.5, 0.32], ["H", 0.5, 0.8333, 0.32], ["H", 0.6667, 0.6667, 0.32], ["H", 0.6667, 0.1667, 0.32], ["H", 0.8333, 0.5, 0.32], ["H", 0.0, 0.8333, 0.32], ["H", 1.0, 0.3333, 0.32], ["Ga", 0.0037, 0.5031, 0.0003], ["Ga", 0.167, 0.8312, 0.001], ["Ga", 0.0009, 0.0024, 0.9988], ["Ga", 0.168, 0.3349, 1.0], ["Ga", 0.3369, 0.6667, 0.0031], ["Ga", 0.3337, 0.1716, 0.9989], ["Ga", 0.5043, 0.5008, 0.0018], ["Ga", 0.6634, 0.8325, 0.9995], ["Ga", 0.4943, 0.0014, 0.9987], ["Ga", 0.67, 0.3346, 1.0], ["Ga", 0.838, 0.6723, 0.9982], ["Ga", 0.8305, 0.1653, 0.0001], ["N", 0.1688, 0.6667, 0.0138], ["N", 0.3301, 0.0018, 0.0123], ["N", 0.1661, 0.1672, 0.0128], ["N", 0.3359, 0.4993, 0.0137], ["N", 0.5011, 0.8378, 0.013], ["N", 0.5028, 0.333, 0.0131], ["N", 0.6716, 0.6707, 0.0126], ["N", 0.8314, 0.999, 0.0123], ["N", 0.6643, 0.1649, 0.0125], ["N", 0.8385, 0.5065, 0.0124], ["N", 0.0025, 0.836, 0.0121], ["N", 0.9985, 0.3336, 0.0123], ["Ga", 0.1664, 0.6665, 0.0525], ["Ga", 0.3333, 0.0009, 0.0515], ["Ga", 0.1666, 0.1663, 0.0515], ["Ga", 0.3333, 0.499, 0.0524], ["Ga", 0.5012, 0.8351, 0.0519], ["Ga", 0.5002, 0.3326, 0.0518], ["Ga", 0.6681, 0.6678, 0.0517], ["Ga", 0.8332, 0.9998, 0.0514], ["Ga", 0.6661, 0.1662, 0.0515], ["Ga", 0.834, 0.5014, 0.0514], ["Ga", 0.9998, 0.8338, 0.0514], ["Ga", 0.9998, 0.3332, 0.0516], ["N", 0.0, 0.5, 0.0647], ["N", 0.1667, 0.8333, 0.0647], ["N", 0.0, 0.0, 0.0647], ["N", 0.1667, 0.3333, 0.0647], ["N", 0.3333, 0.6667, 0.0647], ["N", 0.3333, 0.1667, 0.0647], ["N", 0.5, 0.5, 0.0647], ["N", 0.6667, 0.8333, 0.0647], ["N", 0.5, 0.0, 0.0647], ["N", 0.6667, 0.3333, 0.0647], ["N", 0.8333, 0.6667, 0.0647], ["N", 0.8333, 0.1667, 0.0647], ["Ga", 0.0, 0.5, 0.1038], ["Ga", 0.1667, 0.8333, 0.1038], ["Ga", 0.0, 0.0, 0.1038], ["Ga", 0.1667, 0.3333, 0.1038], ["Ga", 0.3333, 0.6667, 0.1038], ["Ga", 0.3333, 0.1667, 0.1038], ["Ga", 0.5, 0.5, 0.1038], ["Ga", 0.6667, 0.8333, 0.1038], ["Ga", 0.5, 0.0, 0.1038], ["Ga", 0.6667, 0.3333, 0.1038], ["Ga", 0.8333, 0.6667, 0.1038], ["Ga", 0.8333, 0.1667, 0.1038], ["N", 0.1667, 0.6667, 0.1166], ["N", 0.3333, 1.0, 0.1166], ["N", 0.1667, 0.1667, 0.1166], ["N", 0.3333, 0.5, 0.1166], ["N", 0.5, 0.8333, 0.1166], ["N", 0.5, 0.3333, 0.1166], ["N", 0.6667, 0.6667, 0.1166], ["N", 0.8333, 1.0, 0.1166], ["N", 0.6667, 0.1667, 0.1166], ["N", 0.8333, 0.5, 0.1166], ["N", 0.0, 0.8333, 0.1166], ["N", 1.0, 0.3333, 0.1166], ["Ga", 0.1667, 0.6667, 0.1557], ["Ga", 0.3333, 1.0, 0.1557], ["Ga", 0.1667, 0.1667, 0.1557], ["Ga", 0.3333, 0.5, 0.1557], ["Ga", 0.5, 0.8333, 0.1557], ["Ga", 0.5, 0.3333, 0.1557], ["Ga", 0.6667, 0.6667, 0.1557], ["Ga", 0.8333, 1.0, 0.1557], ["Ga", 0.6667, 0.1667, 0.1557], ["Ga", 0.8333, 0.5, 0.1557], ["Ga", 0.0, 0.8333, 0.1557], ["Ga", 1.0, 0.3333, 0.1557], ["N", 0.0, 0.5, 0.1685], ["N", 0.1667, 0.8333, 0.1685], ["N", 0.0, 0.0, 0.1685], ["N", 0.1667, 0.3333, 0.1685], ["N", 0.3333, 0.6667, 0.1685], ["N", 0.3333, 0.1667, 0.1685], ["N", 0.5, 0.5, 0.1685], ["N", 0.6667, 0.8333, 0.1685], ["N", 0.5, 0.0, 0.1685], ["N", 0.6667, 0.3333, 0.1685], ["N", 0.8333, 0.6667, 0.1685], ["N", 0.8333, 0.1667, 0.1685], ["Ga", 0.0, 0.5, 0.2077], ["Ga", 0.1667, 0.8333, 0.2077], ["Ga", 0.0, 0.0, 0.2077], ["Ga", 0.1667, 0.3333, 0.2077], ["Ga", 0.3333, 0.6667, 0.2077], ["Ga", 0.3333, 0.1667, 0.2077], ["Ga", 0.5, 0.5, 0.2077], ["Ga", 0.6667, 0.8333, 0.2077], ["Ga", 0.5, 0.0, 0.2077], ["Ga", 0.6667, 0.3333, 0.2077], ["Ga", 0.8333, 0.6667, 0.2077], ["Ga", 0.8333, 0.1667, 0.2077], ["N", 0.1667, 0.6667, 0.2204], ["N", 0.3333, 1.0, 0.2204], ["N", 0.1667, 0.1667, 0.2204], ["N", 0.3333, 0.5, 0.2204], ["N", 0.5, 0.8333, 0.2204], ["N", 0.5, 0.3333, 0.2204], ["N", 0.6667, 0.6667, 0.2204], ["N", 0.8333, 1.0, 0.2204], ["N", 0.6667, 0.1667, 0.2204], ["N", 0.8333, 0.5, 0.2204], ["N", 0.0, 0.8333, 0.2204], ["N", 1.0, 0.3333, 0.2204], ["H", 0.3333, 1.0, 0.2408], ["H", 0.1667, 0.1667, 0.2408], ["H", 0.3333, 0.5, 0.2408], ["H", 0.5, 0.8333, 0.2408], ["H", 0.6667, 0.6667, 0.2408], ["H", 0.6667, 0.1667, 0.2408], ["H", 0.8333, 0.5, 0.2408], ["H", 0.0, 0.8333, 0.2408], ["H", 1.0, 0.3333, 0.2408], ["O", 0.116, 0.4551, 0.6632], ["Zn", 0.6871, 0.4243, 0.7176], ["Zn", 0.047, 0.5449, 0.6908], ["Zn", 0.6734, 0.5006, 0.9488], ["O", 0.8535, 0.8896, 0.9081], ["O", 0.072, 0.1446, 0.653], ["Zn", 0.7723, 0.3365, 0.6728], ["O", 0.8582, 0.5147, 0.6934], ["Zn", 0.2535, 0.1795, 0.6732], ["Zn", 0.6778, 0.0474, 0.6846], ["O", 0.8573, 0.7734, 0.7793], ["O", 0.1832, 0.4356, 0.8696], ["O", 0.9811, 0.6628, 0.9037], ["Zn", 0.4401, 0.0875, 0.6835], ["Zn", 0.8495, 0.343, 0.9476], ["O", 0.8029, 0.4489, 0.8654], ["O", 0.335, 0.8581, 0.873], ["O", 0.5499, 0.0033, 0.7673], ["O", 0.0058, 0.5152, 0.5995], ["O", 0.1682, 0.9506, 0.9198], ["Zn", 0.8755, 0.5769, 0.8368], ["O", 0.9683, 0.769, 0.8338], ["Zn", 0.3852, 0.8504, 0.7803], ["O", 0.8241, 0.1633, 0.9621], ["O", 0.0317, 0.5175, 0.9622], ["O", 0.5507, 0.1645, 0.8485], ["O", 0.0377, 0.0179, 0.7463], ["O", 0.4874, 0.6711, 0.6427], ["O", 0.7195, 0.2863, 0.7367], ["Zn", 0.3405, 0.0159, 0.6148], ["Zn", 0.506, 0.3434, 0.6158], ["Ge", 0.1922, 0.6608, 0.9501], ["Zn", 0.6465, 0.772, 0.666], ["O", 0.0093, 0.1727, 0.91], ["Zn", 0.675, 0.1589, 0.62], ["O", 0.6731, 0.8257, 0.595], ["Zn", 0.3224, 0.0905, 0.792], ["Zn", 0.0123, 0.7793, 0.9359], ["Zn", 0.4243, 0.4705, 0.8193], ["O", 0.3092, 0.6965, 0.7559], ["Zn", 0.0219, 0.1794, 0.7699], ["Ge", 0.0202, 0.8698, 0.7637], ["O", 0.3858, 0.1707, 0.7547], ["O", 0.2239, 0.3504, 0.76], ["Zn", 0.8531, 0.6704, 0.6762], ["O", 0.5, 0.5009, 0.596], ["O", 0.1689, 0.3549, 0.6026], ["O", 0.9865, 0.9875, 0.597], ["O", 0.5141, 0.5043, 0.9651], ["O", 0.0747, 0.778, 0.7436], ["O", 0.4748, 0.9993, 0.9619], ["O", 0.4971, 0.5532, 0.7847], ["Zn", 0.3164, 0.0141, 0.9461], ["Zn", 0.5259, 0.122, 0.7414], ["O", 0.6768, 0.5043, 0.6368], ["O", 0.6518, 0.6168, 0.6845], ["Zn", 0.1028, 0.6191, 0.7506], ["O", 0.8926, 0.3763, 0.9104], ["Zn", 0.7476, 0.2654, 0.8507], ["O", 0.9263, 0.3061, 0.771], ["Zn", 0.9311, 0.1604, 0.8324], ["Zn", 0.8037, 0.0259, 0.8955], ["O", 0.1863, 0.2681, 0.7036], ["Zn", 0.6671, 0.9567, 0.7501], ["O", 0.4042, 0.2773, 0.8064], ["O", 0.6846, 0.4758, 0.9123], ["O", 0.336, 0.182, 0.9622], ["Zn", 0.3739, 0.4588, 0.8839], ["Ge", 0.1674, 0.5099, 0.8396], ["O", 0.3063, 0.5624, 0.8174], ["Zn", 0.1296, 0.7721, 0.8157], ["O", 0.8256, 0.122, 0.5995], ["O", 0.3838, 0.4907, 0.9198], ["Zn", 0.3372, 0.3459, 0.947], ["O", 0.9799, 0.9985, 0.9623], ["O", 0.8342, 0.3291, 0.6376], ["O", 0.3298, 0.9142, 0.8104], ["O", 0.3333, 0.6601, 0.966], ["O", 0.8127, 0.8685, 0.6378], ["Zn", 0.8191, 0.4831, 0.6172], ["O", 0.702, 0.3559, 0.9643], ["Zn", 0.6398, 0.0032, 0.948], ["Zn", 0.9421, 0.9673, 0.6682], ["Ge", 0.9397, 0.4179, 0.7967], ["O", 0.5827, 0.2902, 0.6852], ["Zn", 0.4175, 0.9772, 0.8446], ["Ge", 0.8247, 0.9667, 0.6093], ["O", 0.3721, 0.3295, 0.6466], ["O", 0.6756, 0.7971, 0.7392], ["O", 0.7628, 0.9344, 0.6874], ["Zn", 0.4893, 0.2886, 0.8416], ["Zn", 0.232, 0.1625, 0.7313], ["O", 0.1695, 0.332, 0.9637], ["O", 0.455, 0.4296, 0.8544], ["Zn", 0.9945, 0.8166, 0.6151], ["O", 0.0526, 0.5948, 0.7888], ["Zn", 0.4766, 0.8462, 0.6276], ["O", 0.8511, 0.1718, 0.8643], ["O", 0.5902, 0.4943, 0.7391], ["O", 0.9556, 0.0703, 0.8046], ["O", 0.0263, 0.3663, 0.8217], ["Zn", 0.1772, 0.68, 0.6123], ["O", 0.3118, 0.0275, 0.652], ["O", 0.4937, 0.9967, 0.5991], ["O", 0.5059, 0.988, 0.7087], ["O", 0.2685, 0.0657, 0.7023], ["O", 0.2878, 0.743, 0.6444], ["Zn", 0.4345, 0.8615, 0.903], ["Zn", 0.8591, 0.9287, 0.7207], ["Zn", 0.2005, 0.2137, 0.6218], ["O", 0.1934, 0.7412, 0.6976], ["O", 0.8569, 0.2377, 0.6948], ["Zn", 0.9457, 0.8988, 0.8137], ["Ge", 0.8346, 0.4936, 0.899], ["Zn", 0.6728, 0.6587, 0.7658], ["Zn", 0.0098, 0.3217, 0.8898], ["O", 0.6385, 0.8224, 0.9617], ["Zn", 0.1497, 0.7256, 0.8834], ["O", 0.3373, 0.6718, 0.5962], ["Zn", 0.8084, 0.8446, 0.9448], ["Zn", 0.0057, 0.1784, 0.949], ["Zn", 0.0421, 0.2666, 0.6798], ["O", 0.8593, 0.1102, 0.7399], ["O", 0.3265, 0.1747, 0.5986], ["O", 0.6102, 0.0162, 0.6478], ["O", 0.1695, 0.8018, 0.9633], ["O", 0.8428, 0.6907, 0.9604], ["Zn", 0.0528, 0.0222, 0.9118], ["Zn", 0.3157, 0.6082, 0.6668], ["O", 0.8356, 0.6638, 0.5962], ["O", 0.7982, 0.399, 0.8151], ["Zn", 0.1274, 0.8722, 0.7087], ["O", 0.652, 0.3097, 0.598], ["O", 0.171, 0.8461, 0.5975], ["O", 0.2512, 0.7041, 0.9175], ["Zn", 0.4786, 0.6409, 0.9454], ["O", 0.6215, 0.9661, 0.9107], ["Zn", 0.025, 0.384, 0.6265], ["Zn", 0.6693, 0.652, 0.6159], ["Zn", 0.5483, 0.4326, 0.6674], ["Zn", 0.2268, 0.4331, 0.7241], ["Zn", 0.3616, 0.5296, 0.6147], ["Zn", 0.4467, 0.3648, 0.7676], ["Zn", 0.3712, 0.7853, 0.7165], ["Ge", 0.8737, 0.2777, 0.7324], ["O", 0.0413, 0.4474, 0.7268], ["Zn", 0.556, 0.6261, 0.7164], ["O", 0.3734, 0.6096, 0.7054], ["O", 0.1277, 0.9394, 0.7919], ["O", 0.9526, 0.8543, 0.6965], ["O", 0.1085, 0.6279, 0.8462], ["Zn", 0.3154, 0.5433, 0.7765], ["O", 0.0009, 0.7401, 0.6486], ["Zn", 0.1934, 0.8295, 0.6613]]}, "definitions": "The barrier for holes is the channel's valence edge less the insulator's, and that for electrons is the insulator's conduction edge less the channel's. By our own rule, the glass's valence edge passes over one filled level for every 20 anions, which in oxides usually puts it 0.2 to 0.7 eV under the highest, and with nitrogen can put it further. Its conduction edge passes over up to as many empty levels that are spread over fewer than ten atoms.", "run_times": ["r²SCAN and HSE06 on the channel's crystal (4 atoms): 11 s on 16 vCPUs (Intel Xeon).", "melt, quench and vibrations of the glass with PET-MAD, 6 runs (137 atoms): 3,555 to 3,923 s each on 4 vCPUs (AMD EPYC).", "r²SCAN relaxation of the glass in the DFT code, 6 runs (137 atoms): 162 to 1,329 s each on 16 vCPUs (AMD EPYC, Intel Xeon).", "levels of the glass in the DFT code, once with HSE06 and twice with dielectric-dependent PBE0, 6 runs (137 atoms): 705 to 1,399 s each on 16 vCPUs (AMD EPYC, Intel Xeon).", "melt and quench of the insulator on the channel with PET-MAD, 10 runs (322 atoms): 790 to 1,720 s each on 16 vCPUs (AMD EPYC, Intel Xeon).", "r²SCAN relaxation of the stack in the DFT code, 10 runs (412 atoms): 434 to 1,582 s each on 16 vCPUs (Intel Xeon)."]}